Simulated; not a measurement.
{"formula": "EuAmV2O8", "space_group": "I-4m2", "property": "band gap", "method": {"name": "HSE06, without phonons or spin–orbit coupling", "program": "our DFT code", "known_error": "We have no test on such magnets, and in our tests on four magnetic dioxides of actinides HSE06 missed the measured gap by 0.3 eV on average."}, "notes": ["The least direct gap is taken within one spin.", "With americium this gap may depend on the code: in our one test, of its diiodide, VASP's was 0.4 eV narrower than our DFT code's.", "HSE06's band edges were sought on its k-mesh, at points where the ground state's bands lie at or near their edges, and where its own levels pointed to a narrower gap. So a place that symmetry doesn't fix is usually taken from those bands, and is only rough.", "HSE06 with spin–orbit coupling isn't set up here for magnets.", "Spin–orbit coupling, which is left out, splits a partly filled f shell, and may change this gap markedly.", "Coordinates of k are in the reciprocal axes of the conventional cell.", "The remaining notes are on the crystal's structure and ground state.", "Nearly all the compounds of Am from which the hull is built are copies of like elements' compounds, so a missing competing phase is likelier than usual.", "r²SCAN can make the volume of a compound of divalent Eu 5% too small. It also binds trivalent Eu too weakly, by about 0.6 eV for each Eu atom beyond its usual error, in our test against measurement.", "A partly filled 5f shell has several states in r²SCAN, and a calculation can end in one that is up to 0.1 eV per atom above the lowest, with another gap and another ranking of the magnetic orders. In our tests against measurement, r²SCAN bound trivalent americium too weakly, by about 0.8 eV for each Am atom, and tetravalent by 0.4. So it can make americium divalent where it really isn't.", "The ground state's moments on americium are the spins alone, without the orbital moments that spin–orbit coupling brings. In trivalent americium, the usual kind, the orbital moment cancels the spin, so americium may really have no moment.", "r²SCAN can give a metal moments that are too large, or that the real one lacks, and can choose the wrong order."], "caution": "The crystal's structure or ground state is in some doubt; see the notes after the results.", "structure": {"cell": {"a": 7.28, "c": 6.392}, "sites": [["Eu", "2a", 0, 0, 0], ["Am", "2c", 0, 0.5, 0.25], ["V", "2b", 0, 0, 0.5], ["V", "2d", 0, 0.5, 0.75], ["O", "8i", 0.1822, 0, 0.6692], ["O", "8i", 0.32, 0, 0.0784]], "relaxed_in": "r²SCAN", "starting_structure": "a guess, made by putting other elements into another crystal's structure, with its cell estimated from like compounds, by learned potentials and a fit to DFT's volumes"}, "values": {"band_gap_eV": 1.65, "gap_type": "indirect", "valence_top_at": "near k = (0.75, 0.25, 0)", "conduction_bottom_at": "Γ", "least_direct_gap_eV": 1.68, "least_direct_gap_at": "Γ", "band_gap_with_spin_orbit_eV": null}, "ground_state": {"method": "r²SCAN", "program": "our DFT code", "energy_above_hull_meV_per_atom": 0, "band_gap_eV": 0.0, "band_gap_with_spin_orbit_eV": 0.0, "magnetic_order": "ferromagnetic", "kind_of_order_is_decided_in_this_method": false}, "notes_on_the_results": {"notes": ["Both edges belong to the majority spin.", "The structure was relaxed as a metal's, since r²SCAN leaves it no gap.", "The remaining notes are on the crystal's structure and ground state.", "Its Eu has a moment of about 6 μB, which marks it as trivalent, or nearly so. The real trivalent ion has no moment in its ground state, since its orbital moment, which is left out here, cancels its spin. r²SCAN also puts its one empty majority-spin 4f level at or just above the Fermi level, which closes any real gap or makes it far too narrow.", "The magnetic order is undecided, since the lowest states are too close to rank with confidence.", "A distortion to a lower symmetry strains the crystal by up to 0.9% and shifts atoms by up to 0.02 Å, which is averaged out in the structure that is given.", "The ground state's Fermi level lies less than 0.1 eV below a gap of about 0.4 eV, with 1 hole between them for every 12 atoms. r²SCAN puts europium's filled 4f states too high, which often closes a gap, and then makes its magnetic order unreliable. In that functional the crystal's electrons nearly fill whole bands, so the real one may well be a semiconductor. r²SCAN puts the filled 5f levels of americium too high and the empty ones too low, which can close a gap, and then makes its magnetic order unreliable."]}, "run_times": {"this_property": ["Our DFT code, HSE06 single point with band energies, 2 runs (12 atoms, 96 k-points, bands at 3 k-points, spin-polarised): 3.5 to 17 min each on 16 vCPUs.", "Our DFT code, PBEsol+U single point, 3 runs (12 atoms, 20 k-points, spin-polarised): 31 to 58 s each on 4 vCPUs (Intel Xeon), summing to 2.2 min.", "Our DFT code, PBEsol+U search for the lowest filling of the orbitals (12 atoms, 20 k-points, spin-polarised, light settings): 2.6 min on 4 vCPUs (Intel Xeon).", "Together these used 5.7 vCPU-hours."]}}